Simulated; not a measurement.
{"formula": "SrZrO3", "space_group": "Pnma", "property": "electric field gradients and quadrupole couplings", "method": {"name": "r²SCAN", "program": "dft", "known_error": "In our tests on 74 crystals, 83 quadrupole couplings of various elements lay typically 10% from the measured ones, and within 25% four times in five, though small ones can be far off."}, "notes": ["The gradients are for atoms at rest. Vzz is the tensor's principal value of largest size. A coupling is the size of eQVzz/h, for the isotope's tabulated quadrupole moment Q (Stone, IAEA, INDC(NDS)-0833, 2021). A site's number counts its element's sites in the structure's order.", "The remaining notes are on the crystal's structure and ground state.", "The gap in r²SCAN is typically 20 to 30% too narrow, by our tests."], "values": {"sites": {"Sr": {"Vzz_1e21_V_per_m2": -4.57, "asymmetry": 0.44, "isotope": "87Sr", "quadrupole_coupling_size_MHz": 33.7, "highest_NQR_line_MHz": 5.53}, "Zr": {"Vzz_1e21_V_per_m2": 1.22, "asymmetry": 0.41, "isotope": "91Zr", "quadrupole_coupling_size_MHz": 5.19, "highest_NQR_line_MHz": 1.51}, "O1": {"Vzz_1e21_V_per_m2": 0.89, "asymmetry": 0.66, "Vzz_axis": "at 89° to its shortest bond (to Zr)", "isotope": "17O", "quadrupole_coupling_size_MHz": 0.552, "highest_NQR_line_MHz": 0.154}, "O2": {"Vzz_1e21_V_per_m2": 1.19, "asymmetry": 0.45, "Vzz_axis": "at 86° to its shortest bond (to Zr)", "isotope": "17O", "quadrupole_coupling_size_MHz": 0.737, "highest_NQR_line_MHz": 0.213}}}, "structure": {"cell": {"a": 5.84, "b": 8.209, "c": 5.793}, "sites": [["Sr", "4c", 0.0306, 0.25, 0.4933], ["Zr", "4a", 0, 0, 0], ["O", "4c", 0.4812, 0.25, 0.5745], ["O", "8d", 0.2145, 0.5393, 0.7143]], "relaxed_in": "r²SCAN", "starting_structure": "a measured one from the Crystallography Open Database"}, "measured": ["The measured quadrupole coupling of its Sr atoms is 31.2 MHz, for ⁸⁷Sr, by nuclear magnetic resonance (Faucher, thesis, 2016).", "The measured asymmetry of the field gradient of its Sr atoms is 0.62, by nuclear magnetic resonance (Faucher, thesis, 2016)."], "ground_state": {"method": "r²SCAN", "program": "dft", "energy_above_hull_meV_per_atom": 0, "magnetic_order": "none"}, "notes_on_the_results": {"notes": ["By Löwdin's projections, O1's p orbital along the axis of Vzz holds 1.67 electrons, and the two across it 1.67 each on average; O2's p orbital along the axis of Vzz holds 1.67 electrons, and the two across it 1.67 each on average. These counts move charge from anions to cations, so they compare only between sites with like neighbours, and to about 0.03 electron. So small an imbalance says little about the gradient."]}, "run_times": {"this_property": ["r²SCAN single point with electric field gradients (20 atoms, 150 k-points): 12 s on 4 vCPUs (AMD EPYC).", "r²SCAN single point (20 atoms, 150 k-points): 20 s on 4 vCPUs (AMD EPYC).", "Together these used 2.1 vCPU-minutes."]}}